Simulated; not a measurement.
{"formula": "Rb2LaHgF8", "space_group": "P-1", "property": "refractive index and optical absorption", "method": {"name": "r²SCAN by independent particles, moved to HSE06's gap, without excitons, local fields, phonons or spin–orbit coupling", "program": "dft", "known_error": "We have no test on magnets, and in our tests on 54 other crystals with direct gaps over 1.2 eV, it missed the refractive index measured below the gap by 3% on average."}, "notes": ["The onsets share the error of HSE06's gap. We have no test on such magnets, and in our tests on 44 magnetic insulators of 3d metals HSE06 missed the measured gap by 0.7 eV on average.", "Coordinates of k are in the reciprocal axes of the conventional cell.", "The remaining notes are on the crystal's structure and ground state.", "r²SCAN can choose the wrong magnetic order, or give one to a crystal that really has none."], "caution": "Some of these results are doubtful; see the notes after them.", "values": {"refractive_index_at_long_wavelengths": 1.62, "electronic_permittivity": 2.61, "refractive_index_at_589_nm": 1.68, "refractive_index_at_589_nm_by_polarisation": {"at 43° from b": 1.5, "at 38° from c": 1.75, "at 48° from b": 1.78}, "birefringence_at_long_wavelengths": 0.209, "birefringence_at_589_nm": 0.276, "abbe_number": null, "onset_of_direct_absorption_at_1_per_μm_eV": 2.58, "onset_above_band_gap_eV": 0.38, "onset_of_direct_absorption_at_10_per_μm_eV": 3.4, "direct_absorption_at_589_nm_per_μm": 0, "efficiency_of_an_ideal_solar_cell_0.5_μm_thick_by_direct_absorption_percent": 8.8}, "structure": {"cell": {"a": 4.104, "b": 6.494, "c": 8.143, "alpha": 86, "beta": 89.49, "gamma": 86.58}, "sites": [["Rb", "2i", 0.4996, 0.5009, 0.7438], ["La", "1a", 0, 0, 0], ["Hg", "1b", 0, 0, 0.5], ["F", "2i", 0.0291, 0.2251, 0.7661], ["F", "2i", 0.0413, 0.1796, 0.2749], ["F", "2i", 0.4146, 0.8084, 0.4828], ["F", "2i", 0.4966, 0.2047, 0.0222]], "relaxed_in": "r²SCAN", "starting_structure": "a calculated one from the Alexandria database"}, "ground_state": {"method": "r²SCAN", "program": "dft", "energy_above_hull_meV_per_atom": 59, "magnetic_order": "ferromagnetic", "kind_of_order_is_decided_in_this_method": false}, "notes_on_the_results": {"notes": ["Every transition is moved up by 1.29 eV, which makes the least direct gap 2.57 eV, as in HSE06. The band gap in HSE06 is 2.19 eV, and without a phonon or the flip of a spin nothing is absorbed between the two.", "The transition across r²SCAN's least direct gap, at the zone-boundary point k = (0.5, 0.5, 0), is forbidden or nearly so: its Kane energy 2|p|²/m is under 0.01 eV. No transition at that point up to 3.0 eV higher has a mean Kane energy of 1 eV.", "The polarisations' onsets lie close together: their spread, from where one reaches 1 per μm to where all do, is 0.07 eV.", "Up to 10 eV, the mean ε₂, smoothed by 0.1 eV, has peaks of 0.91 at 3.5 eV, 0.90 at 4.1 eV, 2.2 at 4.8 eV and 0.52 at 8.1 eV.", "The mean index rises by 0.1491 from 656 to 486 nm, for an Abbe number of 4.6, which doesn't count, since the crystal absorbs at or near those wavelengths.", "Sunlight (AM1.5G) offers 10.8 mA/cm² above the band gap of 2.19 eV, of which a film 500 nm thick on a mirror, with no reflection at its front, absorbs 5.1 by direct transitions. With only the radiative loss of a perfect absorber with that gap, a film's efficiency would be 8.8%. That is as uncertain as the absorption near the edge.", "The shift exceeds the gap that it corrects, so the strength of the absorption near the edge is uncertain. Where that absorption is strong, the index is uncertain too, even at long wavelengths. In a magnet one shift for all transitions is crude, and those within an ion's own shell, which colour many such crystals, are missing. If p, d or f levels of Hg form a band edge, spin–orbit coupling mixes them, which can brighten a weak or forbidden transition, though not one that parity forbids. r²SCAN misplaces the f levels of La, so the transitions from or to them are unreliable.", "The remaining notes are on the crystal's structure and ground state.", "The magnetic order is undecided, since the lowest states are too close to rank with confidence.", "At its size, the gap in r²SCAN is typically 20 to 40% too narrow, by our tests, and can be under half the real one."]}, "run_times": {"this_property": ["HSE06 single point with band energies (12 atoms, 36 k-points, bands at 5 k-points, spin-polarised): 28 s on 16 vCPUs (Intel Xeon).", "r²SCAN single point with independent-particle optics (12 atoms, 216 k-points, 109 bands, k·p interpolation between the k-points, spin-polarised): 96 s on 16 vCPUs (Intel Xeon).", "r²SCAN single point with independent-particle optics (12 atoms, 216 k-points, 1 k-point for the optics, 29 empty bands, spin-polarised): 1.9 min on 16 vCPUs (Intel Xeon).", "Together these used 63 vCPU-minutes."]}}